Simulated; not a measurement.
{"formula": "SnO2", "space_group": "P4_2/mnm", "property": "a dopant's or impurity's charge states, levels and formation energy", "of": {"defect": "interstitial Cu"}, "series": ["Guests between the atoms in SnO2 (P4_2/mnm)", "Cu between the atoms in different crystals"], "results": {"r²SCAN": {"method": {"name": "r²SCAN supercell at one k-point, searched from several starting structures in PBEsol, corrected for its size, and set against HSE06's band edges, with the energies of the states that are stable or nearly so from a larger supercell of 144 atoms", "program": "VASP 6.6.1 for the supercells and the alignment of the band edges, and our DFT code for the host's permittivities, gap in HSE06 and competing phases, with our own scripts for the search, the relaxations and the size correction", "known_error": "As it's run here, against 10 measured levels of interstitials (all in Si or Ge), this method was 0.08 eV off on average, or 7% of the gap (18% at worst), where guessing mid-gap is 27% off. Any that it didn't find in the gap (2) count as at its edge. That passed our mark. The tests of the method as it's run here weren't blind: the calculation, and our rules for which values count, were refined after results on those cases had been seen, though nothing was fitted to them. Formation energies were checked only for 8 interstitial 3d metals in Si, and were 0.43 eV (16%) from measured ones on average, and mostly too low.", "formation_energies": "They are VASP's, all lowered by 0.14 eV, which is our DFT code's difference from it on single points at a charge of +2, each with its own elements. That is because VASP's PAW files here are lighter."}, "values": {"host_band_gap_in_HSE06_eV": 2.85, "stable_charges": [3, 2, 1, 0], "transition_levels": [{"charges": "+3/+2", "above_valence_band_eV": 0.32, "below_conduction_band_eV": 2.53}, {"charges": "+2/+1", "above_valence_band_eV": 2.21, "below_conduction_band_eV": 0.64}, {"charges": "+1/0", "rests_on": "a hydrogen-like model with r²SCAN's band mass", "above_valence_band_eV": 2.83, "below_conduction_band_eV": 0.02, "kind": "shallow donor"}], "formation_energy_with_fermi_level_at_valence_band_top_eV": {"+3": -2.74, "+2": -2.42, "+1": -0.2, "0": 2.62}, "formation_energy_with_fermi_level_in_mid_gap_eV": 0.44, "growth_for_these_energies": {"favours_the_defect": "most", "chemical_potentials_from_elements_at_0_K_eV": {"Cu": 0.0}, "in_equilibrium_with": ["elemental Cu"]}, "unpaired_electrons": {"+3": null, "+2": 1, "+1": 0}}, "bader_charges": {"method": "Bader's partition of r²SCAN's density in our DFT code, on VASP's structures and spins, in units of e. They are usually much smaller than formal charges.", "by_the_cell's_charge": {"+3": {"guest": 1.36, "nearest_neighbours": [{"element": "O", "count": 6, "mean_charge": -1.22, "in_the_perfect_crystal": -1.31}]}, "+2": {"guest": 1.12, "nearest_neighbours": [{"element": "O", "count": 6, "mean_charge": -1.28, "in_the_perfect_crystal": -1.31}]}, "+1": {"guest": 0.71, "nearest_neighbours": [{"element": "O", "count": 4, "mean_charge": -1.29, "in_the_perfect_crystal": -1.31}]}}}, "second_code": {"method": "Our DFT code repeated the stable states in r²SCAN as single points on VASP's structures and spins, with its own PAW files and its own energies of the elements. It then searched each for a lower electronic state, with the spin free and the atoms held. The structures, the band edges, any change in a larger supercell and any hydrogen-like estimate are taken from the first calculation, so those aren't checked.", "levels_above_valence_band": {"(+3/+2)": {"VASP_eV": 0.32, "dft_eV": 0.4, "difference_as_percent_of_the_gap": 2.7}, "(+2/+1)": {"VASP_eV": 2.21, "dft_eV": 2.29, "difference_as_percent_of_the_gap": 2.5}}, "formation_energy_from_the_elements_in_mid_gap": {"VASP_eV": 0.58, "dft_eV": 0.44, "difference_as_percent": -24.7}, "search_by_charge": {"+3": "It found no state more than 0.05 eV lower.", "+2": "It found no state more than 0.05 eV lower.", "+1": "It found no state more than 0.05 eV lower."}}, "g0w0": {"method": "Our DFT code ran G₀W₀ from r²SCAN, without spin–orbit coupling, on the host's own cell, with a k-mesh of 5×3×3, and on the defect's closed shells, with the supercell's 72 sites and one k-point. A closed shell's quasiparticle gives the level with the atoms held, and our own code corrects that for the cell's size, taking its charge as a point. VASP's energy of the relaxation that follows is added where an electron leaves, and subtracted where one arrives. A level that takes several electrons at once is the mean of its steps. These levels weren't converged in the cell's size or checked against measurements, and a d or f level can depend strongly on the functional from which G₀W₀ starts.", "host's_gap_eV": 3.28, "levels": {"(+2/+1)": {"r²SCAN's_level_as_percent_of_HSE06's_gap": 78, "doubt": "Our DFT code warned of this quasiparticle, or it mixes several of r²SCAN's orbitals.", "G₀W₀'s_level_above_its_valence_band_eV": 3.21, "as_percent_of_its_gap": 98, "steps": [{"from_charge": 1, "to_charge": 2, "G₀W₀'s_level_with_the_atoms_held_eV": 2.35, "r²SCAN's_relaxation_energy_eV": 0.86, "change_in_a_larger_supercell_eV": -0.01}]}}}}, "HSE06": {"method": {"name": "HSE06 supercell at one k-point, with the atoms relaxed from where r²SCAN left them after a search in PBEsol, and corrected for its size, with r²SCAN's changes of energy in a larger supercell of 144 atoms", "program": "Our DFT code, after the semilocal runs in VASP 6.6.1, with our own scripts for the search, the relaxations and the size correction", "known_error": "As it's run here, against 9 measured levels of interstitials (all in Si or Ge), this method was 0.13 eV off on average, or 12% of the gap (28% at worst), where guessing mid-gap is 26% off. Any that it didn't find in the gap (2) count as at its edge. That missed our pass mark, since it lacked over a fifth of the levels. It gave no value for 1 more. The tests of the method as it's run here weren't blind: the calculation, and our rules for which values count, were refined after results on those cases had been seen, though nothing was fitted to them."}, "values": {"host_band_gap_eV": 2.86, "stable_charges": [2, 1, 0], "transition_levels": [{"charges": "+2/+1", "above_valence_band_eV": 2.3, "below_conduction_band_eV": 0.56}, {"charges": "+1/0", "rests_on": "a hydrogen-like model with r²SCAN's band mass", "above_valence_band_eV": 2.84, "below_conduction_band_eV": 0.03, "kind": "shallow donor"}], "capture_of_a_carrier": {"charge_before": 1, "captures": "hole", "zero_phonon_line_eV": 2.3, "relaxation_energy_eV": 1.18, "mean_phonon_energy_meV": 57, "huang_rhys_factor": 20.8, "classical_barrier_to_nonradiative_capture_eV": 0.27, "emission_peak_if_radiative_eV": 1.12, "emission_width_at_300_K_eV": 0.68}}}, "DD-RSH-CAM": {"method": {"name": "DD-RSH-CAM supercell at one k-point, with the atoms relaxed from where r²SCAN left them after a search in PBEsol, and corrected for its size, with r²SCAN's changes of energy in a larger supercell of 144 atoms", "program": "Our DFT code, after the semilocal runs in VASP 6.6.1, with our own scripts for the search, the relaxations and the size correction", "known_error": "As it's run here, against 9 measured levels of interstitials (all in Si or Ge), this method was 0.23 eV off on average, or 20% of the gap (54% at worst), and mostly too high, where guessing mid-gap is 26% off. Any that it didn't find in the gap (2) count as at its edge. That missed our pass mark, since it lacked over a fifth of the levels. It gave no value for 1 more. The tests of the method as it's run here weren't blind: the calculation, and our rules for which values count, were refined after results on those cases had been seen, though nothing was fitted to them."}, "values": {"host_band_gap_eV": 4.14, "stable_charges": null, "transition_levels": [{"charges": "+3/+2", "above_valence_band_eV": 0.44, "below_conduction_band_eV": 3.71}, {"charges": "+2/+1", "above_valence_band_eV": null, "below_conduction_band_eV": null}, {"charges": "+1/0", "above_valence_band_eV": null, "below_conduction_band_eV": null}], "capture_of_a_carrier": {"charge_before": 3, "captures": "electron", "zero_phonon_line_eV": 3.71, "relaxation_energy_eV": 1.26, "mean_phonon_energy_meV": 66, "huang_rhys_factor": 19.1, "classical_barrier_to_nonradiative_capture_eV": 1.2, "emission_peak_if_radiative_eV": 2.45, "emission_width_at_300_K_eV": 0.73}}}}, "formation_energy_from_the_elements_in_mid_gap": {"about": "The guest comes from its element at 0 K, and any atom that it replaces returns to its own, so no compound limits their chemical potentials. The Fermi level is in the middle of HSE06's gap, and each method has its own lowest charge there. The elements have r²SCAN's structures and magnetic orders in each method, but for weak moments and moves worth under 0.05 eV, and any change that r²SCAN found in a larger supercell is added in each. Unless it's noted otherwise, the r²SCAN and rev-vdW-DF2 values are VASP's, shifted by our DFT code's difference from it on single points in r²SCAN. The HSE06 value comes from the same code and supercells as its levels, with no dispersion forces. The rev-vdW-DF2 value comes from single points in VASP on r²SCAN's structures and spins, at each charge within 0.5 eV of the lowest in r²SCAN. HSE06's and rev-vdW-DF2's formation energies haven't been checked against measurements.", "r²SCAN": {"program": "VASP, shifted towards our DFT code", "charge": 2, "energy_eV": 0.44}, "HSE06": {"program": "our DFT code", "charge": 2, "energy_eV": 0.35, "by_charge_with_fermi_level_at_valence_band_top_eV": {"+2": -2.52, "+1": -0.21}}, "rev-vdW-DF2": {"program": "VASP, shifted towards our DFT code", "charge": 2, "energy_eV": 0.69}, "agreement": {"on_the_sign": "they agree", "spread_eV": 0.34, "spread_as_percent_of_the_mean_size": 69}}, "explaining_quantities": {"about": "These are for the first supercell, and the charges that came out stable, except those whose energy is only an estimate. Each functional relaxes from the last one's structure, and stops once it's predicted to gain under 8 meV more (16 in r²SCAN, after its first step), so distances may be a few hundredths of an Å off its own minimum, or still the last one's. One k-point can split bonds that should be equal, by as much as 6% for a soft centre in a narrow gap, and so a splitting of that size doesn't show a real distortion. A guest's move off its site may be false too. Orbitals are Kohn–Sham ones at the supercell's one k-point, which misses the band edges, and count from that functional's own valence-band top with no correction for the cell's charge, so they aren't transition levels. The nearest atoms needn't all be bonded.", "host_band_edges_on_r²SCAN's_structure_with_the_mean_potentials_aligned": {"r²SCAN": {"valence_band_top_eV": 0.0, "conduction_band_bottom_eV": 1.8}, "HSE06": {"valence_band_top_eV": -0.92, "conduction_band_bottom_eV": 1.93}}, "host_static_permittivity_in_r²SCAN_principal_values": [9.6, 12.0, 12.0], "r²SCAN": {"moments_and_shares": "within VASP's atomic spheres", "by_charge": {"+3": {"is_settled": false, "nearest_atoms_Å": {"O": [1.88, 1.88, 2.08, 2.08, 2.08, 2.08]}, "largest_move_of_a_host_atom_Å": 0.31, "the_cell's_moment_μB": 2, "moment_on_the_guest_μB": 0.89, "highest_filled_orbital": {"eV": -0.29, "percent_on_the_guest": 2}, "lowest_empty_orbital": {"eV": 0.19, "percent_on_the_guest": 50}}, "+2": {"no_atom_moved_in_this_functional": true, "nearest_atoms_Å": {"O": [1.86, 1.86, 2.19, 2.2, 2.21, 2.22]}, "largest_move_of_a_host_atom_Å": 0.27, "the_cell's_moment_μB": 1, "moment_on_the_guest_μB": 0.62, "highest_filled_orbital": {"eV": 0.25, "percent_on_the_guest": 62}, "lowest_empty_orbital": {"eV": 1.62, "percent_on_the_guest": 64}}, "+1": {"no_atom_moved_in_this_functional": true, "nearest_atoms_Å": {"O": [1.89, 1.9, 2.19, 2.2]}, "largest_move_of_a_host_atom_Å": 0.19, "the_cell's_moment_μB": 0, "highest_filled_orbital": {"eV": 1.77, "percent_on_the_guest": 69}, "lowest_empty_orbital": {"eV": 2.73, "percent_on_the_guest": 7}}}}, "HSE06": {"moments_and_shares": "Hirshfeld's and Voronoi's, in our DFT code", "by_charge": {"+2": {"nearest_atoms_Å": {"O": [1.85, 1.85, 2.2, 2.2, 2.21, 2.22]}, "largest_move_of_a_host_atom_Å": 0.27, "the_cell's_moment_μB": 1, "moment_on_the_guest_μB": 0.71, "highest_filled_orbital": {"eV": -0.18, "percent_on_the_guest": 11}, "lowest_empty_orbital": {"eV": 3.44, "percent_on_the_guest": 32}}, "+1": {"nearest_atoms_Å": {"O": [1.9, 1.9, 2.21, 2.22]}, "largest_move_of_a_host_atom_Å": 0.18, "the_cell's_moment_μB": 0, "highest_filled_orbital": {"eV": 1.71, "percent_on_the_guest": 62}, "lowest_empty_orbital": {"eV": 3.81, "percent_on_the_guest": 2}}}}, "DD-RSH-CAM": {"moments_and_shares": "Hirshfeld's and Voronoi's, in our DFT code", "by_charge": {"+3": {"is_settled": false, "nearest_atoms_Å": {"O": [1.84, 1.84, 2.03, 2.03, 2.03, 2.03]}, "largest_move_of_a_host_atom_Å": 0.33, "the_cell's_moment_μB": 2, "moment_on_the_guest_μB": 1.3, "highest_filled_orbital": {"eV": -0.3, "percent_on_the_guest": 0}, "lowest_empty_orbital": {"eV": 4.43, "percent_on_the_guest": 63}}, "+2": {"is_settled": false, "nearest_atoms_Å": {"O": [1.84, 1.84, 2.19, 2.19, 2.21, 2.21]}, "largest_move_of_a_host_atom_Å": 0.27, "the_cell's_moment_μB": 1, "moment_on_the_guest_μB": 0.84, "highest_filled_orbital": {"eV": -0.25, "percent_on_the_guest": 1}, "lowest_empty_orbital": {"eV": 5.0, "percent_on_the_guest": 2}}}}}, "structure": {"host": {"relaxed_in": "r²SCAN", "relaxed_by": "our DFT code", "cell": {"a": 4.759, "c": 3.201}, "sites": [["Sn", "2a", 0, 0, 0], ["O", "4f", 0.3059, 0.3059, 0]], "starting_structure": "a measured one from the Crystallography Open Database"}, "defect_in_r²SCAN": {"supercell_vectors_Å": [[9.519, 0.0, 0.0], [0.0, 9.519, 0.0], [0.0, 0.0, 9.603]], "the_16_nearest_atoms_from_the_guest_by_charge_Å": {"+3, not settled": [["O", 1.04, -1.56, 0.0], ["O", -1.04, 1.56, 0.0], ["O", -1.3, -0.79, 1.41], ["O", 1.3, 0.79, -1.41], ["O", -1.3, -0.79, -1.41], ["O", 1.3, 0.79, 1.41], ["Sn", -2.68, 0.08, 0.0], ["Sn", 2.68, -0.08, 0.0], ["Sn", -0.01, -2.51, 1.63], ["Sn", -0.01, -2.51, -1.63], ["Sn", 0.01, 2.51, 1.63], ["Sn", 0.01, 2.51, -1.63], ["O", -0.94, -3.3, 0.0], ["O", 0.94, 3.31, 0.0], ["O", 0.9, -1.47, -3.17], ["O", 0.9, -1.48, 3.17]], "+2": [["O", 1.02, -1.55, -0.01], ["O", -1.02, 1.55, -0.01], ["O", 1.39, 0.85, 1.47], ["O", -1.39, -0.85, 1.48], ["O", -1.38, -0.85, -1.51], ["O", 1.39, 0.85, -1.51], ["Sn", -2.64, 0.04, -0.02], ["Sn", 2.64, -0.04, -0.02], ["Sn", 0.02, 2.48, 1.62], ["Sn", -0.03, -2.48, 1.62], ["Sn", 0.03, 2.48, -1.65], ["Sn", -0.02, -2.48, -1.65], ["O", -0.93, -3.31, -0.02], ["O", 0.93, 3.31, -0.02], ["O", -0.9, 1.47, 3.16], ["O", 0.9, -1.47, 3.16]], "+1": [["O", 1.03, -1.58, -0.22], ["O", -1.03, 1.58, -0.22], ["O", 1.47, 0.94, 1.32], ["O", -1.48, -0.95, 1.32], ["O", -1.47, -0.92, -1.82], ["O", 1.48, 0.93, -1.82], ["Sn", -2.57, 0.0, -0.26], ["Sn", 2.57, -0.01, -0.27], ["Sn", 0.03, 2.49, 1.4], ["Sn", -0.03, -2.5, 1.4], ["Sn", 0.02, 2.42, -1.86], ["Sn", -0.02, -2.43, -1.87], ["O", -0.91, 1.46, 2.93], ["O", 0.91, -1.46, 2.92], ["O", 0.93, 3.31, -0.25], ["O", -0.93, -3.31, -0.25]]}}}, "notes": {"on all the methods": ["Charges from +3 to −1 were calculated, in a supercell of 72 atoms whose images lie 9.5 Å apart. There, at one mean-value k-point, away from Γ, VASP relaxed 80 defect structures with PBEsol, and then, with r²SCAN, the best at each charge that the defect held. A relaxation stops, often at its first step in the second functional, once it is predicted to gain under 4 meV more in the first or 8 meV in the second (16 after its first step), and that gain is counted. One that runs out of steps may have up to 50 meV left. The size correction (after Kumagai and Oba) uses a static permittivity of 9.6 to 12.0 by axis. Of the structures in PBEsol, 56 began from random places, at charges of +3, +2 and +1. An earlier best structure at each such charge was also relaxed further in PBEsol, towards a tolerance of 0.2 meV. Where PBEsol left other forms near the best there, the lowest few were relaxed in r²SCAN too. Last, three in PBEsol began from the best structure of a nearby charge. That stage, with its finds carried to nearby charges, lowered the first supercell's own state by 0.12 eV at +3. Since the first supercell's size can decide between close structures, two more of them, at charges of +2 and +1, were relaxed in r²SCAN in a larger one too. No clearly lower state came of that.", "Only its likeliest places and some random ones were calculated, so a lower one may have been missed.", "A guest that takes a host atom's site, and leaves that atom between the others, can count as this defect too, but the search often misses such forms. The values aren't compared with those of the two as separate defects, which may cost less.", "Only the nearest neighbours are listed, so longer bonds may be left out.", "Every value leaves out spin–orbit coupling, which in r²SCAN hardly changes the host's gap.", "The host was relaxed with its symmetry kept. On a coarser k-mesh that both codes took, VASP's gap with the supercell's PAW files differs from our DFT code's in HSE06 by −0.016 eV (−0.5%), and in DD-RSH-CAM by −0.038 eV (−0.9%).", "DD-RSH-CAM's share of exact exchange comes from the electronic permittivity in r²SCAN, and wasn't made self-consistent. Fitted to the screening in the random-phase approximation on r²SCAN's bands, its inverse range is 1.46 Å⁻¹.", "The search can still miss a lower structure. In 91 settled defects of a random sample, twelve further random starting structures at each charge that they held lowered the least energy at some Fermi level by over 0.1 eV in 11, in r²SCAN's first supercell. The median of those falls was 0.4 eV (17% of the gap), and the largest 1.9 eV. Counting unstable charges too, 27 of 424 states fell by over 0.1 eV. This record's search had one more round than was tested there, and how often that still misses a structure wasn't measured.", "At a charge of +3, the search's last stage replaced its earlier state, for a gain of under 0.5 eV. That earlier state could still be the lower in a larger supercell or a hybrid.", "To scale any error here, 0.1 eV is 3.5% of this crystal's gap in HSE06. The tests and other runs of ours that the methods' notes cite mostly used earlier builds of the programs."], "on r²SCAN": ["Aligned by the mean electrostatic potential, HSE06's valence-band top lies 0.92 eV below r²SCAN's, and its conduction-band bottom 0.13 eV above r²SCAN's, whose gap is 1.80 eV with the supercell's settings. Unless it is said below, a deep level stays put while those edges move, so its depth changes by that edge's shift.", "With r²SCAN, VASP also relaxed the states that are stable or nearly so in a larger supercell, of 144 atoms whose images lie 13.5 Å apart, and corrected them likewise. That changed their energies by +0.09 eV at +3, +0.04 eV at +2 and +0.04 eV at +1. The results include those changes, while the structures and the relaxation that follows a capture are the first cell's. Any other charge takes the change of the nearest one that was repeated. Counting from the valence-band top, the first cell alone gave (+3/+2) at 0.37 eV; (+2/+1) at 2.22 eV; (+1/0) shallow, about 0.025 eV from the conduction-band bottom by a hydrogen-like model.", "The level (+1/0) is shallow: no deeper state of its electron was found by a search that began in PBEsol, and a hydrogen-like model with a calculated band mass of 0.22 free-electron masses binds it by roughly 0.025 eV.", "At a charge of +1, it has 4 O at 1.89 to 2.20 Å. At a charge of +2, with one unpaired electron and 62% of the atoms' spin on one Cu, it has 6 O at 1.86 to 2.22 Å. At a charge of +3, with two unpaired electrons and 46% of the atoms' spin on one Cu, it has 6 O at 1.88 to 2.08 Å.", "Of that relaxation, 0.29 eV is the correction for the cell's size, mostly for the ions' polarisation beyond it. The motion and its forces are only those within the cell. By the forces that set off that motion, the phonons' mean energy is 53 meV, and so the Huang–Rhys factor is 16. That makes the band 0.50 eV wide at half its height in the cold, and 0.57 eV at 300 K. The two states' parabolas cross 0.53 eV up, which is the classical barrier to capture without light. Any error in HSE06's gap passes into these energies. Stiff modes rule the phonons' mean energy, so the Huang–Rhys factor is a lower bound. This isn't the light of a transition within Cu's own d or f shells, which wasn't calculated. The hole is taken from its band's edge, though by this method it first traps itself in this crystal, by 0.19 eV, which would lower the zero-phonon line by as much. In our tests of an earlier version of this method in GaN, emission peaks were 0.15 to 0.9 eV too low, or 4 to 26% of its gap.", "Where Cu has a partly filled d or f shell, its levels are less sure, since r²SCAN misplaces such a shell. The spin isn't settled, since in the first supercell, with no unpaired electrons the charge of +3 lies only about 0.12 eV higher than with two.", "With the Fermi level less than 1.21 eV above the valence-band top its energy is below zero, so it would form until it had pushed the Fermi level back.", "The size correction reaches 2.0 eV in the first supercell, so the energy at a charge of +3 is less sure. The level (+3/+2) lies inside r²SCAN's own valence band, and would leave the gap if it moved with that edge to HSE06's. By this method, the last hole at a charge of +3 is bound hardly more deeply, if at all, than one that traps itself in the perfect crystal, which gains 0.19 eV with its self-interaction avoided. So it may belong or pass to the host, and that charge may not be stable. HSE06 often makes so wide a gap too narrow, by a few tenths of an eV or, in the widest, by over 2 eV, so levels may lie further from one edge or both than is given, and one just inside the true gap may be missed. The edges' error also passes into the formation energies of charged states, and of those with a shallow or localised carrier.", "The chemical potentials rest on energies at 0 K in r²SCAN, by our DFT code, of the elements, the host and any competing phases, each relaxed within its symmetry and searched for lower magnetic states in small cells. Those phases were picked from lists of known and predicted crystals by earlier calculations and learned potentials' estimates, so one may have been missed. Unmeasured cells that seem to be only the host with a little of the guest weren't counted."], "on HSE06": ["Our DFT code then relaxed the perfect cell and five of the defect's structures in HSE06, on the same lattice. The perfect cell's atoms hardly moved. The valence-band top and the gap of 2.86 eV are HSE06's by our DFT code for the crystal's own cell, whose atoms were relaxed likewise, but on a k-mesh and with its symmetry kept. That widened the gap by 0.01 eV.", "At each structure's end our DFT code searched for a lower electronic state, with the net spin free. The atoms were held in that search, so it can miss a state that is lower only once they have moved. For the states that count it found none more than 0.03 eV lower.", "With r²SCAN, VASP also relaxed the states that are stable or nearly so in a larger supercell, of 144 atoms whose images lie 13.5 Å apart, and corrected them likewise. That changed their energies by +0.09 eV at +3, +0.04 eV at +2 and +0.04 eV at +1. HSE06 wasn't run in that cell, and its energies at those charges are given the same changes. Any other charge takes the change of the nearest one that was repeated.", "As the Fermi level rises through the gap, the defect's charge goes from +2 to +1, then 0. (+2/+1) lies 2.30 eV above the valence-band top and 0.56 eV below the conduction-band bottom. (+1/0) is shallow: no deeper state of its electron was found, and a hydrogen-like model with a calculated band mass of 0.22 free-electron masses binds it by roughly 0.025 eV. No negative state was found to be stable in the gap.", "At a charge of +1, it has 4 O at 1.90 to 2.22 Å. At a charge of +2, with one unpaired electron and 70% of the atoms' spin on one Cu, it has 6 O at 1.85 to 2.22 Å.", "In HSE06 some of the charge is in a band at a charge of 0, so that state is left out.", "The defect's own relaxation in HSE06 gained 0.03 eV at +3, 0.01 eV at +2 and 0.02 eV at +1.", "At a charge of +1 the defect can capture a hole from the valence-band top, which frees 2.30 eV. The atoms then move, by 3.2 amu^½ Å in mass-weighted distance, and give 1.18 eV to phonons, so the emission peaks at 1.12 eV. Of that relaxation, 0.32 eV is the correction for the cell's size, mostly for the ions' polarisation beyond it. The motion and its forces are only those within the cell. By the forces that set off that motion, the phonons' mean energy is 57 meV, and so the Huang–Rhys factor is 21. That makes the band 0.61 eV wide at half its height in the cold, and 0.68 eV at 300 K. The two states' parabolas cross 0.27 eV up, which is the classical barrier to capture without light. Any error in HSE06's gap passes into these energies. Stiff modes rule the phonons' mean energy, so the Huang–Rhys factor is a lower bound. This isn't the light of a transition within Cu's own d or f shells, which wasn't calculated. This hybrid's light, as it's calculated here, wasn't checked against measurement.", "Where Cu has a partly filled d or f shell, its levels are less sure, since its starting structures and spins come from semilocal functionals, and a hybrid too can misplace such a shell.", "These further numbers aren't settled. A state at a charge of 0 isn't counted, since some of the charge is in a band. If it is counted, then by HSE06's own states, at +3, +2, +1 and 0, (+1/0) lies 0.67 eV inside the conduction band. The energy of so spread an electron depends on the cell. At its one k-point, the perfect crystal's lowest empty level lies 1.00 eV above the conduction-band bottom, and the electron gains up to 0.15 eV by exchange with itself.", "A shallow level's depth isn't the hybrid's own, since the model takes the mass and permittivity that the study in r²SCAN used. HSE06 often makes so wide a gap too narrow, by a few tenths of an eV or, in the widest, by over 2 eV, so levels may lie further from one edge or both than is given, and one just inside the true gap may be missed."], "on DD-RSH-CAM": ["Our DFT code then relaxed the perfect cell and five of the defect's structures in DD-RSH-CAM, on the same lattice. The perfect cell's atoms moved by up to 0.01 Å, which gained 0.02 eV, and the defect's structures were given the same moves beforehand. The valence-band top and the gap of 4.14 eV are DD-RSH-CAM's by our DFT code for the crystal's own cell, whose atoms were relaxed likewise, but on a k-mesh and with its symmetry kept. That widened the gap by 0.02 eV. DD-RSH-CAM's share of exact exchange falls from 100% at short range to 24% at long range, which is the inverse of the crystal's electronic permittivity, and is half way between at 0.3 Å.", "At each structure's end our DFT code searched for a lower electronic state, with the net spin free. The atoms were held in that search, so it can miss a state that is lower only once they have moved. For the states that count it found none more than 0.03 eV lower.", "With r²SCAN, VASP also relaxed the states that are stable or nearly so in a larger supercell, of 144 atoms whose images lie 13.5 Å apart, and corrected them likewise. That changed their energies by +0.09 eV at +3, +0.04 eV at +2 and +0.04 eV at +1. DD-RSH-CAM wasn't run in that cell, and its energies at those charges are given the same changes. Any other charge takes the change of the nearest one that was repeated.", "As the Fermi level rises through the gap, the defect's charge seems to go from +3 to +2, then +1, then 0. (+3/+2) lies 0.44 eV above the valence-band top and 3.71 eV below the conduction-band bottom. (+2/+1) isn't settled: at a charge of +1, a further electron may well be held like the one before it, but this method can't show by how much. (+1/0) isn't settled: at a charge of +1, a further electron may well be held like the one before it, but this method can't show by how much. It isn't known whether the defect can turn negative.", "That puts (+3/+2) 2.53 eV and (+2/+1) 0.64 eV below HSE06's conduction-band bottom.", "At a charge of +3, with two unpaired electrons and 63% of the atoms' spin on one Cu, it has 6 O at 1.84 to 2.03 Å.", "In DD-RSH-CAM some of the charge is in a band at a charge of 0, so that state is left out.", "The defect's own relaxation in DD-RSH-CAM gained 0.15 eV at +3, 0.04 eV at +2 and 0.03 eV at +1.", "At a charge of +3 the defect can capture an electron from the conduction-band bottom, which frees 3.71 eV. The atoms then move, by 1.9 amu^½ Å in mass-weighted distance, and give 1.26 eV to phonons, so the emission peaks at 2.45 eV. Of that relaxation, 0.27 eV is the correction for the cell's size, mostly for the ions' polarisation beyond it. The motion and its forces are only those within the cell. By the forces that set off that motion, the phonons' mean energy is 66 meV, and so the Huang–Rhys factor is 19. That makes the band 0.68 eV wide at half its height in the cold, and 0.73 eV at 300 K. The two states' parabolas cross 1.2 eV up, which is the classical barrier to capture without light. Any error in DD-RSH-CAM's gap passes into these energies. Stiff modes rule the phonons' mean energy, so the Huang–Rhys factor is a lower bound. This isn't the light of a transition within Cu's own d or f shells, which wasn't calculated. This hybrid's light, as it's calculated here, wasn't checked against measurement.", "Where Cu has a partly filled d or f shell, its levels are less sure, since its starting structures and spins come from semilocal functionals, and a hybrid too can misplace such a shell.", "These further numbers aren't settled. A state at a charge of 0 isn't counted, since some of the charge is in a band. If it is counted, then by DD-RSH-CAM's own states, at +3, +2, +1 and 0, (+2/+1) lies 0.08 eV inside the conduction band, and (+1/0) lies 0.40 eV inside the conduction band. The energy of so spread an electron depends on the cell. At its one k-point, the perfect crystal's lowest empty level lies 1.07 eV above the conduction-band bottom, and the electron gains up to 0.45 eV by exchange with itself.", "In the study in r²SCAN, the last hole at a charge of +3 is bound hardly more deeply, if at all, than one that traps itself in the perfect crystal, which gains 0.19 eV with its self-interaction avoided. So it may belong or pass to the host, and that charge may not be stable. In our tests on oxides of Zn, Cd or main-group metals, DD-RSH-CAM's gap was usually wider than the measured one, in nine of them by 0.7 eV on average. So this gap may be too wide, and levels may lie nearer one edge or both than is given."]}, "run_times": ["HSE06 single point, with a search for lower states, in our DFT code (72 atoms): 282 s on 8 vCPUs (AMD EPYC).", "HSE06 relaxation, with a search for lower states, in our DFT code, 2 runs (72 to 73 atoms): 135 to 641 s each on 8 vCPUs (AMD EPYC).", "HSE06 band edges of the host in our DFT code (6 atoms): 7 s on 16 vCPUs (AMD EPYC).", "HSE06 relaxation of the host's own cell in our DFT code (6 atoms): 16 s on 8 vCPUs (AMD EPYC).", "HSE06 band edges of the host in our DFT code (6 atoms): 15 s on 8 vCPUs (AMD EPYC).", "HSE06 relaxation, with a search for lower states, in our DFT code, 4 runs (73 atoms): 20 to 42 s each on one H200.", "DD-RSH-CAM single point, with a search for lower states, in our DFT code, 2 runs (72 to 73 atoms): 334 to 1,127 s each on 8 vCPUs (AMD EPYC, Intel Xeon).", "DD-RSH-CAM relaxation, with a search for lower states, in our DFT code, 2 runs (72 to 73 atoms): 217 to 2,062 s each on 8 vCPUs (AMD EPYC, Intel Xeon).", "DD-RSH-CAM band edges of the host in our DFT code (6 atoms): 11 s on 16 vCPUs (AMD EPYC).", "DD-RSH-CAM relaxation of the host's own cell in our DFT code (6 atoms): 16 s on 8 vCPUs (AMD EPYC).", "DD-RSH-CAM band edges of the host in our DFT code (6 atoms): 15 s on 8 vCPUs (AMD EPYC).", "DD-RSH-CAM relaxation, with a search for lower states, in our DFT code, 4 runs (73 atoms): 25 to 119 s each on one H200.", "HSE06 single point, with a search for lower states, in our DFT code (73 atoms): 14 s on one H200.", "HSE06 single point of a reference in our DFT code (1 atoms): 38 s on 8 vCPUs (AMD EPYC).", "r²SCAN single point, with a search for lower states, in our DFT code, 4 runs (72 to 73 atoms): 32 to 133 s each on 8 vCPUs (AMD EPYC, Intel Xeon).", "r²SCAN single point of a reference in our DFT code (1 atoms): 4 s on 8 vCPUs (AMD EPYC).", "G₀W₀ of the host in our DFT code (6 atoms): 6 s on 16 vCPUs (AMD EPYC).", "G₀W₀ of a doped supercell in our DFT code (73 atoms): 114 s on 16 vCPUs (AMD EPYC)."]}